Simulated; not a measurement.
{"formula": "B6P", "space_group": "R-3m", "property": "sound speeds, the Debye temperature, and rough estimates of the thermal conductivity", "method": {"name": "Christoffel's equation for sound, starting from the crystal as relaxed in r²SCAN", "program": "dft", "run_in": "r²SCAN", "by_quantity": ["Debye temperature, longitudinal speed of sound, transverse speed of sound: r²SCAN, from the elastic constants"], "in_general": "The elastic constants, from strained cells in the ground state's own method, give the speeds and the Debye temperature. Cahill's model gives the conductivity of a glass, and Slack's formula a rough one for the crystal, with no scattering calculated and the anharmonicity guessed from Poisson's ratio. In our test on 51 measured crystals, with r²SCAN's elastic constants, Slack's was typically off by a factor of 2.6, either way. The ground state's own program gives the stresses. Our own scripts fit the elastic constants to them, and apply the published formulas."}, "values": {"longitudinal_sound_speed_of_a_polycrystal_in_km/s": 13.54, "shear_sound_speed_of_a_polycrystal_in_km/s": 8.83, "Debye_mean_of_the_sound_speeds_in_km/s": 9.68, "highest_sound_speed_in_any_direction_in_km/s": 13.86, "lowest_sound_speed_in_any_direction_in_km/s": 8.61, "acoustic_impedance_of_a_polycrystal_in_MRayl": 35.3, "Debye_temperature_from_the_elastic_constants_in_K": 1400, "least_lattice_thermal_conductivity_at_300_K_by_Cahill's_model_in_W/(m_K)": 1.8, "lattice_thermal_conductivity_at_300_K_by_Slack's_formula_in_W/(m_K)": 135.4}, "structure": {"cell": {"a": 5.98, "c": 11.829}, "sites": [["B", "18h", 0.1046, 0.8954, 0.3826], ["B", "18h", 0.1555, 0.8445, 0.5284], ["P", "6c", 0, 0, 0.0949]], "relaxed_in": "r²SCAN", "starting_structure": "a calculated one from the Materials Project"}, "notes_on_the_results": {"notes": ["Sound, from the elastic constants by the DFT code's r²SCAN: in a polycrystal 13.54 km/s lengthwise and 8.83 in shear, from a bulk modulus of 207 GPa, a shear modulus of 203 GPa and a density of 2.61 g/cm³. Its acoustic impedance is 35.3 MRayl.", "The three waves' speeds in km/s are 13.77, 9.08 and 8.72 along a; 12.81, 8.96 and 8.96 along c. Over all directions they range from 8.61 to 13.86.", "Debye temperature: 1400 K, from a mean speed of 9.68 km/s, which is over the single crystal's directions and weights the slowest waves most.", "Cahill's model gives 1.80 W/(m K) at 300 K for the conductivity that its lattice would have as a glass, which is roughly the least that it could have.", "Slack's formula gives 140 W/(m K) at 300 K, for 14 atoms in the primitive cell and a Grüneisen parameter of 1.05, which is only guessed from Poisson's ratio, 0.13. No scattering of phonons was calculated."]}, "run_times": {"this_calculation": ["r²SCAN relaxation in a fixed cell for the elastic constants, 4 runs (14 atoms, 175 k-points): from 4 s (4 steps) to 10 s (5 steps) on 16 vCPUs, summing to 28 s."]}}